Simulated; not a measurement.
{"formula": "Na2HgPdF6", "space_group": "P1", "property": "orbital make-up of the electronic states", "method": {"name": "r²SCAN, with Löwdin's projections of the states", "program": "our DFT code", "known_error": "In our tests on 61 crystals, our DFT code and VASP agreed within 0.05 eV on a centre and 1 point on a share nine times in ten, but another choice of orbitals often changes a share by 10 to 60% of itself, and typically moves a centre by 0.1 eV, or by 0.3 for an early metal's d and 0.7 for a metal's p."}, "notes": ["Our DFT code projects the states on free atoms' orbitals, made orthogonal by Löwdin's method, and our own script averages over energy, so counts and shares are approximate.", "A shell's centre is the mean energy of the middle 80% of its filled states, over all its element's atoms, and its marks are the means around their 10% and 90% points. Its count includes its share of the bonds, so a formally empty shell has one too.", "What a shell has below the lowest energy that is counted, as in the 2s bands of N, O and F, is left out, so its count can be short.", "Energies are from the valence-band top, and states are counted down to −12 eV, or −17 for Hg 5d. A shell may have gaps between its marks, so its centre is a mean and needn't be a level. Weight in a distant band can pull a mark far out, and the centre too.", "The shares of the highest filled and the lowest empty state are means over any states that are degenerate with them. Those within 0.3 eV can differ, since a flatter band nearby can outweigh that state.", "The rest of the states lies in shells that aren't named, such as most elements' outer s, or in no orbital, as between the atoms. At the lowest empty state it is so large that the named shells are a poor description. Most metals' empty p shells aren't projected on, so their neighbours' counts and shares take in part of that weight.", "These states are calculated without spin–orbit coupling, which would split Hg 5d.", "The remaining notes are on the crystal's structure and ground state.", "In our tests on compounds of Rh, Ir, Pd, Pt or Au with oxygen or a halogen, the gap in r²SCAN was typically 30 to 50% narrower than HSE06's, which may itself be too wide."], "caution": "The crystal's structure or ground state is in some doubt; see the notes after the results.", "values": {"filled_shells": {"Hg 5d": {"electrons_per_atom": 9.9, "centre_eV": -5.46, "lower_mark_eV": -6.8, "upper_mark_eV": -2.8}, "Pd 4d": {"electrons_per_atom": 8.4, "centre_eV": -1.23, "lower_mark_eV": -5.4, "upper_mark_eV": -0.1}, "F 2p": {"electrons_per_atom": 5.7, "centre_eV": -3.95, "lower_mark_eV": -6.0, "upper_mark_eV": -2.3}}, "shares_within_0.3_eV_of_the_valence_band_top_percent": {"Pd 4d": 77, "F 2p": 16, "the rest": 6}, "shares_within_0.3_eV_of_the_conduction_band_bottom_percent": {"Pd 4d": 47, "F 2p": 29, "Hg 5d": 2, "the rest": 22}, "shares_of_the_highest_filled_state_percent": {"Pd 4d": 77, "F 2p": 16, "the rest": 6}, "shares_of_the_lowest_empty_state_percent": {"F 2p": 22, "Pd 4d": 21, "Hg 5d": 4, "the rest": 52}}, "structure": {"cell": {"a": 3.889, "b": 6.712, "c": 6.786, "alpha": 58.03, "beta": 74.56, "gamma": 81.89}, "sites": [["Na", "1a", 0, 0, 0], ["Na", "1a", 0.3791, 0.4335, 0.0823], ["Hg", "1a", 0.7613, -0.0234, 0.5673], ["Pd", "1a", 0.2555, 0.4845, 0.5981], ["F", "1a", 0.2235, 0.2506, 0.5075], ["F", "1a", 0.2711, 0.7047, 0.7047], ["F", "1a", 0.5076, 0.2492, 0.8442], ["F", "1a", 0.6199, 0.7973, 0.9426], ["F", "1a", 0.8719, 0.2134, 0.1977], ["F", "1a", 0.9803, 0.7219, 0.3719]], "relaxed_in": "r²SCAN", "starting_structure": "a calculated one from the Alexandria database"}, "ground_state": {"method": "r²SCAN", "program": "our DFT code", "energy_above_hull_meV_per_atom": 47, "magnetic_order": "none"}, "notes_on_the_results": {"notes": ["The remaining notes are on the crystal's structure and ground state.", "The crystal's relaxation moved far from the starting structure."]}, "run_times": {"this_property": ["Our DFT code, r²SCAN single point with density of states (10 atoms, 175 k-points, 1,500-point k-mesh for the density of states): 79 s on 16 vCPUs (Intel Xeon)."]}}